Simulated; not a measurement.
{"formula": "Ba2MnUTe6", "space_group": "I4/m", "property": "band gap", "method": {"name": "HSE06, without phonons or spin–orbit coupling", "program": "dft", "known_error": "In our tests HSE06 left no gap in two magnets that are measured to have one of about 1 eV or more."}, "notes": ["The calculation keeps the crystal's symmetry, so it could miss a gap that needs orbitals or charges to order, or atoms to pair.", "The remaining notes are on the crystal's structure and ground state.", "A partly filled 5f shell has several states in r²SCAN, and a calculation can end in one that is up to 0.1 eV per atom above the lowest, with another gap and another ranking of the magnetic orders. In our tests, r²SCAN's volumes for metals with moments on uranium ran from 4% too small to 7% too large.", "DFT can miss strong correlation in the 5f bands of uranium, so the real states at the Fermi level may be quite different.", "r²SCAN+rVV10 can give a metal moments that are too large, or that the real one lacks, and can choose the wrong order."], "caution": "The crystal's structure or ground state is in some doubt; see the notes after the results.", "structure": {"cell": {"a": 7.571, "c": 12.148}, "sites": [["Ba", "4d", 0, 0.5, 0.25], ["Mn", "2a", 0, 0, 0], ["U", "2b", 0, 0, 0.5], ["Te", "4e", 0, 0, 0.2526], ["Te", "8h", 0.1559, 0.32, 0]], "relaxed_in": "r²SCAN+rVV10", "starting_structure": "a calculated one from the Alexandria database"}, "values": {"band_gap_eV": 0.0}, "ground_state": {"method": "r²SCAN+rVV10", "program": "dft", "energy_above_hull_meV_per_atom": 108, "band_gap_eV": 0.0, "band_gap_with_spin_orbit_eV": 0.0, "magnetic_order": "ferromagnetic"}, "notes_on_the_results": {"notes": ["The valence and conduction bands overlap, by at least 0.36 eV.", "It isn't counted as a half-metal in HSE06: the minority spin has a gap of 2.16 eV, but the Fermi level lies at or beyond its lower edge.", "The remaining notes are on the crystal's structure and ground state.", "The ground state's moments on uranium are the spins alone, without the orbital moments that spin–orbit coupling brings. The real moments on uranium, and their order, may be quite different, and in many such metals they vanish.", "Spin–orbit coupling takes the ground state's density of states at the Fermi level from 0.21 to 0.16 per eV per atom."]}, "run_times": {"this_property": ["HSE06 single point with band energies (10 atoms, 4×4×4 k-mesh, bands at 1 k-point, spin-polarised): 8.1 min on 16 vCPUs (Intel Xeon).", "HSE06 single point with band energies, 2 runs (10 atoms, 4×4×4 k-mesh, bands at 1 k-point, spin-polarised): 5.7 to 8.7 min each on 32 vCPUs (Intel Xeon).", "PBEsol+U single point, 3 runs (10 atoms, 2×2×2 k-mesh, spin-polarised): 18 to 37 s each on 4 vCPUs (Intel Xeon), summing to 80 s.", "PBEsol+U search for the lowest filling of the orbitals (10 atoms, 2×2×2 k-mesh, spin-polarised, light settings): 4.2 min on 4 vCPUs (Intel Xeon).", "HSE06 single point with band energies, with its SCF unconverged, 2 runs (10 atoms, 4×4×4 k-mesh, bands at 1 k-point, spin-polarised): 2.5 to 3.0 min each on 32 vCPUs (Intel Xeon).", "Together these used 13 vCPU-hours."]}}